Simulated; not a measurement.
{"formula": "CaTa2O6", "space_group": "C2/m", "property": "lattice thermal conductivity", "of": {"temperature_K": 600}, "method": {"name": "the phonons' Boltzmann equation with three-phonon, four-phonon and isotope scattering, and wave-like tunnelling between branches, on forces from r²SCAN", "program": "The DFT code, phono3py 4.13 and FourPhonon 1.3, with our own scripts for the force constants", "known_error": "In our test of r²SCAN near 300 K on 7 crystals with such strongly damped phonons, it was typically a factor of 1.4 from the measured value, and mostly too low."}, "notes": ["The crystal is taken as perfectly ordered, and any mixing of its elements on one kind of site, as in a solid solution, would usually lower the conductivity, and greatly if their masses differ widely.", "The conductivity is a mean over directions, for the perfect lattice as it is at 0 K, whether or not that survives to this temperature.", "The force constants were fitted to the forces in 158 randomly displaced supercells, with Born charges found by perturbation theory with r²SCAN.", "The strongest bonds set the cubic forces' share, which says little of a loosely held atom.", "The carriers' medians are weighted by the heat that each mode carries, and that of the free path needn't be the product of the other two. These medians follow whichever modes still carry the heat, so more scattering can raise them.", "The carriers' speed along a direction is only its part that way, and the figures that name no direction are of the mean.", "Branches are counted from the lowest at each wavevector.", "The phonons' mesh has 1,050 wavevectors, and a listed mode's share of the heat is that of all its equivalent wavevectors together. The modes nearest Γ also stand for the longer waves that the mesh misses, so their shares, and those of the lowest frequencies, depend on the mesh.", "Tunnelling between branches is in the conductivity, and is left out of the shares of the heat and of the medians.", "Wavevectors q are in the reciprocal axes of the conventional cell.", "The values leave out spin–orbit coupling.", "The remaining notes are on the crystal's structure and ground state.", "In a wide-gap oxide of Ti, V, Nb, Ta, Mo or W, the gap in r²SCAN is typically 0 to 15% below the measured edge of absorption, by our tests."], "caution": "Some of these results are doubtful; see the notes after them.", "structure": {"cell": {"a": 9.976, "b": 3.817, "c": 7.241, "beta": 116.1}, "sites": [["Ca", "2a", 0, 0, 0], ["Ta", "4i", 0.1785, 0, 0.626], ["O", "4i", 0.0158, 0, 0.6862], ["O", "4i", 0.2995, 0, 0.4336], ["O", "4i", 0.3369, 0, 0.8786]], "relaxed_in": "r²SCAN", "starting_structure": "a calculated one from the Alexandria database"}, "values": {"conductivity_W_per_m_K": 3.9, "conductivity_by_axis_W_per_m_K": {"a": 3.5, "b": 5.8, "c": 2.5}, "principal_conductivities_W_per_m_K": [2.4, 3.5, 5.8], "isotopically_pure_conductivity_W_per_m_K": 3.9, "conductivity_in_100_nm_grains_W_per_m_K": 3.1, "conductivity_by_axis_within_one_100_nm_grain_W_per_m_K": {"a": 2.5, "b": 4.8, "c": 1.9}, "frequency_below_which_heat_is_carried_in_100_nm_grains_cm-1": {"50%": 80, "90%": 432}, "percent_of_heat_by_the_lowest_three_branches_in_100_nm_grains": 64, "lattice_thermal_diffusivity_mm2_per_s": 1.4, "isochoric_heat_capacity_MJ_per_m3_K": 2.76, "heat_carriers": {"median_free_path_nm": 13, "median_speed_km_per_s": 2.6, "median_lifetime_ps": 4.8, "percent_of_heat_capacity_that_carries_half_the_heat": 1.6}, "heat_carriers_along_the_best_direction": {"median_speed_km_per_s": 2.3, "median_lifetime_ps": 3.7, "percent_of_heat_capacity_that_carries_half_the_heat": 1.7}, "heat_carriers_along_the_worst_direction": {"median_speed_km_per_s": 1.5, "median_lifetime_ps": 5.0, "percent_of_heat_capacity_that_carries_half_the_heat": 0.7}, "frequency_below_which_heat_is_carried_cm-1": {"50%": 67, "90%": 351}, "percent_of_heat_by_frequency_cm-1": {"0 to 100": 68, "100 to 200": 14, "200 to 300": 5, "300 to 400": 4, "400 to 500": 2, "500 to 600": 1, "600 to 700": 2, "over 700": 3}, "percent_of_heat_by_branch": {"1": 28, "2": 20, "3": 23, "4": 3, "5": 2, "6": 2, "7 to 27": 21}, "modes_that_carry_the_most_heat": [{"branch": 1, "at": "q = (1/5, 0, −1/7)", "equivalent_wavevectors": 2, "frequency_cm-1": 19, "speed_km_per_s": 2.4, "lifetime_ps": 160, "percent_of_heat": 3.3}, {"branch": 3, "at": "q = (1/5, 1/15, −1/7)", "equivalent_wavevectors": 4, "frequency_cm-1": 48, "speed_km_per_s": 5.0, "lifetime_ps": 18, "percent_of_heat": 2.6}, {"branch": 1, "at": "q = (0, 1/15, 0)", "equivalent_wavevectors": 2, "frequency_cm-1": 15, "speed_km_per_s": 2.6, "lifetime_ps": 120, "percent_of_heat": 2.4}, {"branch": 3, "at": "q = (0, 1/15, 0)", "equivalent_wavevectors": 2, "frequency_cm-1": 37, "speed_km_per_s": 6.2, "lifetime_ps": 20, "percent_of_heat": 2.2}, {"branch": 2, "at": "q = (1/5, 0, −1/7)", "equivalent_wavevectors": 2, "frequency_cm-1": 22, "speed_km_per_s": 3.6, "lifetime_ps": 34, "percent_of_heat": 1.6}, {"branch": 2, "at": "q = (1/5, 1/15, 0)", "equivalent_wavevectors": 4, "frequency_cm-1": 33, "speed_km_per_s": 3.4, "lifetime_ps": 24, "percent_of_heat": 1.6}, {"branch": 3, "at": "q = (1/5, 0, 0)", "equivalent_wavevectors": 2, "frequency_cm-1": 42, "speed_km_per_s": 5.4, "lifetime_ps": 13, "percent_of_heat": 1.4}, {"branch": 1, "at": "q = (1/5, 1/15, −1/7)", "equivalent_wavevectors": 4, "frequency_cm-1": 27, "speed_km_per_s": 3.1, "lifetime_ps": 23, "percent_of_heat": 1.3}], "heat_capacity_weighted_anharmonic_linewidth_percent_of_frequency": 4.0, "cubic_forces_at_classical_thermal_displacements_percent_of_harmonic": 20, "four_phonon_percent_of_heat_carrying_phonons_scattering": 10, "tunnelling_percent_of_conductivity": 11}, "ground_state": {"method": "r²SCAN", "program": "dft", "energy_above_hull_meV_per_atom": 46, "magnetic_order": "none"}, "notes_on_the_results": {"notes": ["The direction of the lowest principal value lies 12° from c.", "The conductivity would be 10% higher without four-phonon scattering, and 1% lower in the relaxation-time approximation.", "Our own correction for the longest sound waves, which phono3py's mesh samples poorly, gives 10% of the conductivity.", "The grains' walls are taken to scatter every phonon. The conductivity in grains includes 0.44 W/(m K) of tunnelling, which was calculated again with the walls' scattering added to the modes' widths. The values by axis within one grain include tunnelling.", "Tunnelling isn't calculated again for the mean values without four-phonon scattering and with one isotope of each element, but is held at 0.44 W/(m K).", "By the fitted force constants, the lowest optical mode at Γ is 119 cm⁻¹, moving the atoms mostly along b, with 96% of its kinetic energy on Ta; and the lowest mode of the waves that double the cell, at q = (0, 0, 1/2), is 49 cm⁻¹, moving the atoms mostly along b, with 86% of its kinetic energy on Ta and 14% on O. A mode can be low because its atoms are heavy, so these shares needn't show which atom is held most loosely.", "At 600 K its phonons are strongly damped. Heat then also shifts their frequencies, which is left out, and can change the value by a third or more.", "A separate calculation of its harmonic spectrum, by frozen waves, found no imaginary mode at its own wavevectors.", "The remaining notes are on the crystal's structure and ground state.", "The crystal lies 46 meV per atom above another structure of this formula, a measured one (COD 9012587) in space group Pnma."]}, "run_times": {"this_property": ["Drawing of randomly displaced supercells: 1 s on 4 vCPUs (AMD EPYC).", "r²SCAN single point, 160 runs: from 8 s (27 atoms, 2×2×2 k-mesh) to 23 s (45 atoms, 2×2×2 k-mesh) on 4 vCPUs (AMD EPYC), summing to 43 min.", "r²SCAN single point, 2 runs (45 atoms, 12 k-points): 10 to 11 s each on 16 vCPUs (AMD EPYC).", "r²SCAN DFPT permittivity and Born charges with their ground state (9 atoms, 72 k-points, further k-points of its own for the field's response): 10 s on 16 vCPUs (AMD EPYC).", "phono3py and FourPhonon, phonon Boltzmann transport with three-phonon scattering and randomly sampled four-phonon processes, after a fit of force constants to given forces (9 atoms, 1,050 three-phonon q-points): 4.6 min on 16 vCPUs (AMD EPYC).", "Together these used 4.2 vCPU-hours."]}}